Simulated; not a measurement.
{"formula": "Ba3Pt2Sb4", "space_group": "C2/m", "property": "relaxed structure and formation energy", "method": {"name": "r²SCAN+rVV10", "program": "our DFT code"}, "notes": ["A learned potential took the relaxation's first steps, and DFT finished it. No distortion of lower symmetry was looked for, except any that an order of spins or orbitals brings, so the crystal may be unstable against one.", "The values with spin–orbit coupling rest on a further run, with no atom moved. All the others leave it out. In our tests on six compounds, our DFT code and VASP differed by 0.01 eV per atom on average in the coupling's effect on the formation energy.", "The hull is built from a list of measured and predicted phases of these elements, in the same method. Most of those were relaxed by a learned potential and then loosely by DFT, which in a few left the potential's cell as it was.", "In our tests the cohesive energies of 22 transition metals missed by 0.4 eV per atom on average, and a compound carries its elements' errors in proportion.", "The states at the Fermi level are averaged over about 0.1 eV.", "A label such as Ba1 counts that element's sites, in the structure's order.", "The formation energy is relative to bcc Ba, fcc Pt and rhombohedral Sb."], "structure": {"cell": {"a": 12.614, "b": 4.781, "c": 9.571, "beta": 110.67}, "sites": [["Ba", "2a", 0, 0, 0], ["Ba", "4i", 0.3888, 0, 0.3228], ["Pt", "4i", 0.3179, 0, 0.6673], ["Sb", "4i", 0.1303, 0, 0.4066], ["Sb", "4i", 0.282, 0, 0.9241]], "relaxed_in": "r²SCAN+rVV10", "before_relaxation": {"source": "a calculated one from the Alexandria database", "space_group": "C2/m", "cell": {"a": 12.739, "b": 4.843, "c": 9.693, "beta": 110.32}, "sites": [["Ba", "2a", 0, 0, 0], ["Ba", "4i", 0.3871, 0, 0.32], ["Pt", "4i", 0.318, 0, 0.6657], ["Sb", "4i", 0.1305, 0, 0.4077], ["Sb", "4i", 0.282, 0, 0.9232]]}}, "values": {"formation_energy_eV_per_atom": -0.993, "energy_above_hull_meV_per_atom": 61, "cohesive_energy_eV_per_atom": 4.34, "band_gap_eV": 0.0, "states_at_fermi_level_per_eV_per_atom": 0.35, "unenhanced_sommerfeld_coefficient_mJ_per_K2_per_mol_of_atoms": 0.83, "density_g_per_cm3": 7.93, "volume_Å3_per_atom": 30.0, "magnetic_order": "none", "formation_energy_with_spin_orbit_eV_per_atom": -0.978, "band_gap_with_spin_orbit_eV": 0.0, "states_at_fermi_level_with_spin_orbit_per_eV_per_atom": 0.38, "dimensions_of_bonding": 3, "is_polar": false, "nearest_neighbours_Å": {"Pt–Sb": 2.64, "Ba–Sb": 3.51}, "neighbours": {"Ba1": "8 Sb (4 at 3.52, 2 at 3.65 and 2 at 3.87 Å) and 4 Pt at 4.00 Å", "Ba2": "8 Sb at 3.51 to 3.73 Å, 1 Ba at 3.56 Å and 4 Pt (2 at 3.56, 1 at 3.67 and 1 at 3.71 Å)", "Pt": "4 Sb (2 at 2.64, 1 at 2.65 and 1 at 2.77 Å), 6 Ba at 3.56 to 4.00 Å and 2 Pt at 3.88 Å", "Sb1": "3 Pt (2 at 2.64 and 1 at 2.77 Å) and 6 Ba at 3.59 to 3.73 Å", "Sb2": "1 Pt at 2.65 Å, 2 Sb at 3.05 Å and 6 Ba at 3.51 to 3.87 Å"}, "lowest_mixture_of_other_formulas": [{"formula": "BaPtSb2", "space_group": "Cmcm", "share_of_atoms": 0.533, "formation_energy_eV_per_atom": -0.946, "structure_is_by_analogy": true}, {"formula": "BaPtSb", "space_group": "P-6m2", "share_of_atoms": 0.267, "formation_energy_eV_per_atom": -1.071, "structure_is_from": "the Materials Project"}, {"formula": "Ba5Sb4", "space_group": "Cmce", "share_of_atoms": 0.2, "formation_energy_eV_per_atom": -1.316, "structure_is_from": "the Materials Project"}], "energy_above_that_mixture_meV_per_atom": 61}, "notes_on_the_results": {"notes": ["Another structure of this formula, one from Alexandria in space group C2/m too but with its atoms arranged differently, lies 42 meV per atom below the crystal. That structure has a formation energy of −1.035 eV per atom and 31.2 Å³ per atom, and is listed with 9 atoms in its primitive cell. On its own mesh of k-points, that structure's gap is zero in r²SCAN+rVV10.", "No lower state came from starting with parallel or opposed spins."], "on_the_method": {"known_error": "On compounds with a large volume per atom in our tests, it missed measured formation enthalpies by 0.06 eV per atom and volumes by 1.7% on average. Its competing phases and elements may have used any of our builds. Put on one zero, their energies agreed within 0.13 meV per atom in nine of ten, but about one magnetic run in fifty ended in another state."}}, "run_times": {"relaxation_and_ground_state": ["The learned potential PET-MAD, first guess at the structure, which DFT may not use (9 atoms): 17 s on 4 vCPUs (AMD EPYC).", "Our DFT code, r²SCAN+rVV10 single point, 4 runs (9 atoms): from 15 s (120 k-points, light settings) to 19 s (144 k-points, light settings) on 4 vCPUs (Intel Xeon), summing to 69 s.", "Our DFT code, r²SCAN+rVV10 single point, 8 runs: from 7 s (9 atoms, 120 k-points, spin-polarised, light settings) to 25 s (18 atoms, 60 k-points, spin-polarised, light settings) on 16 vCPUs, summing to 2.3 min.", "Our DFT code, r²SCAN+rVV10 relaxation (9 atoms, 144 k-points, 6 steps): 29 s on 16 vCPUs (Intel Xeon).", "Our DFT code, r²SCAN+rVV10 single point with band energies (9 atoms, 192 k-points, bands at 252 k-points): 26 s on 16 vCPUs (Intel Xeon).", "Our DFT code, r²SCAN+rVV10 single point with density of states (9 atoms, 81 k-points, 648-point k-mesh for the density of states): 22 s on 16 vCPUs (Intel Xeon).", "Our DFT code, r²SCAN+rVV10+SOC single point with density of states (9 atoms, 81 k-points, 648-point k-mesh for the density of states): 1.8 min on 16 vCPUs (Intel Xeon).", "Together these used 92 vCPU-minutes."]}}